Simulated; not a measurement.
{"formula": "KHIF", "space_group": "Cm", "property": "electric field gradients and quadrupole couplings", "method": {"name": "r²SCAN+rVV10", "program": "dft", "known_error": "In our tests on 74 crystals, 83 quadrupole couplings of various elements lay typically 10% from the measured ones, and within 25% four times in five, though small ones can be far off."}, "notes": ["The gradients are for atoms at rest. Vzz is the tensor's principal value of largest size. A coupling is the size of eQVzz/h, for the isotope's tabulated quadrupole moment Q (Stone, IAEA, INDC(NDS)-0833, 2021).", "Spin–orbit coupling is left out, which can move the gradients at and beside I. In our tests it moved some heavy elements' by next to nothing, and Bi's in Bi₂Se₃ by over half.", "Our tests had no ²H.", "The remaining notes are on the crystal's structure and ground state.", "The gap of a halide in r²SCAN+rVV10 is typically 25 to 35% too narrow, by our tests.", "With spin–orbit coupling a gap in r²SCAN+rVV10 is usually too narrow, so it needn't be nearer the real one than the gap without."], "structure": {"cell": {"a": 7.877, "b": 4.978, "c": 4.859, "beta": 92.13}, "sites": [["K", "2a", 0, 0, 0], ["H", "2a", 0.4068, 0, 0.2579], ["I", "2a", 0.6487, 0, 0.5306], ["F", "2a", 0.3381, 0, 0.0885]], "relaxed_in": "r²SCAN+rVV10", "starting_structure": "a calculated one from the Alexandria database"}, "values": {"sites": {"K": {"Vzz_1e21_V_per_m2": 0.82, "asymmetry": 0.74, "isotope": "39K", "quadrupole_coupling_size_MHz": 1.19, "highest_NQR_line_MHz": 0.648}, "H": {"Vzz_1e21_V_per_m2": 3.13, "asymmetry": 0.03, "isotope": "2H", "quadrupole_coupling_size_MHz": 0.216, "highest_NQR_line_MHz": 0.164}, "I": {"Vzz_1e21_V_per_m2": 12.8, "asymmetry": 0.07, "Vzz_axis": "towards a neighbouring H", "isotope": "127I", "quadrupole_coupling_size_MHz": 212, "highest_NQR_line_MHz": 63.7}, "F": {"Vzz_1e21_V_per_m2": 21.4, "asymmetry": 0.06}}}, "ground_state": {"method": "r²SCAN+rVV10", "program": "dft", "energy_above_hull_meV_per_atom": 11, "magnetic_order": "none"}, "notes_on_the_results": {"notes": ["By Löwdin's projections, I's p orbital along the axis of Vzz holds 1.81 electrons, and the two across it 1.93 each on average. These counts move charge from anions to cations, so they compare only between sites with like neighbours, and to about 0.03 electron. In our tests an imbalance of under 0.2 electron followed the gradient poorly."]}, "run_times": {"this_property": ["r²SCAN+rVV10 single point with electric field gradients (4 atoms, 384 k-points): 23 s on 4 vCPUs (Intel Xeon).", "r²SCAN+rVV10 single point (4 atoms, 384 k-points): 49 s on 4 vCPUs (Intel Xeon).", "Together these used 4.8 vCPU-minutes."]}}